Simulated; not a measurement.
{"formula": "CsTl2MnCl5", "space_group": "I4/mcm", "property": "Bader charges", "method": {"name": "r²SCAN+U+rVV10 (U = 1.7 eV on Mn), with Bader's analysis of the density", "program": "our DFT code", "known_error": "In our tests on over 100 crystals, our DFT code's and VASP's mean charges of an element differed by 0.01 e in the median, and by about 0.3 e at most, in perchlorates, where our DFT code's match a calculation with all the electrons."}, "notes": ["A Bader charge is not an oxidation state: in a salt it's usually smaller, and in an alloy it also counts how the atoms share the space.", "Our own script averages the atoms' charges, and gives any maximum of the density on a bond between two like atoms of a non-metal or metalloid to those atoms.", "The values leave out spin–orbit coupling.", "The remaining notes are on the crystal's structure and ground state.", "In our tests on five chlorides and bromides, the gap in r²SCAN with a U was up to 1.5 eV too narrow.", "With spin–orbit coupling a gap in r²SCAN+U+rVV10 is usually too narrow, so it needn't be nearer the real one than the gap without.", "r²SCAN+U+rVV10 can choose the wrong magnetic order, or give one to a crystal that really has none."], "structure": {"cell": {"a": 8.507, "c": 14.667}, "sites": [["Cs", "4a", 0, 0, 0.25], ["Tl", "8h", 0.1601, 0.6601, 0], ["Mn", "4b", 0, 0.5, 0.25], ["Cl", "4c", 0, 0, 0], ["Cl", "16l", 0.1526, 0.6526, 0.3508]], "relaxed_in": "r²SCAN+U+rVV10 (U = 1.7 eV on Mn)", "starting_structure": "a calculated one from the Alexandria database"}, "values": {"mean_charges_e": {"Cs": 0.86, "Tl": 0.75, "Mn": 1.39, "Cl": -0.75}, "mean_basin_volumes_Å3": {"Cs": 35.5, "Tl": 29.8, "Mn": 13.6, "Cl": 31.3}}, "ground_state": {"method": "r²SCAN+U+rVV10", "program": "our DFT code", "energy_above_hull_meV_per_atom": 27, "magnetic_order": "antiferromagnetic"}, "run_times": {"this_property": ["Our DFT code, r²SCAN+U+rVV10 single point with Bader charges (18 atoms, 75 k-points, spin-polarised): 51 s on 16 vCPUs (AMD EPYC)."]}}